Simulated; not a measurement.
{"formula": "Rb3(CO3)F", "space_group": "R-3c", "property": "Seebeck coefficient against doping and temperature", "of": {"carriers": "holes"}, "method": {"name": "Boltzmann equation at a constant relaxation time, on r²SCAN's bands with spin–orbit coupling", "program": "The DFT code and BoltzTraP2 26.3.1", "known_error": "In our only tests with gaps over 1 eV in r²SCAN, on three oxides and TiCoSb, whose gaps reach 2.2 eV, it fell short of all 14 measured coefficients, typically by a third."}, "notes": ["BoltzTraP2 interpolated the bands from 63 k-points that symmetry leaves distinct, and misses further points near the edges by about 1 meV.", "Each mass is that of one parabolic band with as many holes and the same conductivity or Seebeck coefficient.", "The values without an axis are for grains of all orientations side by side.", "While one sign of carrier conducts, the coefficient depends on how the relaxation time changes with energy, and not on its length. The second set of values has scattering in proportion to the density of states, which in doped crystals missed measurements by more, nearly always falling short, and sometimes had the wrong sign.", "The highest power factor is sought among the dopings of 10¹⁷ to 10²¹ per cm³ that give the coefficient the carriers' own sign, and leave the Fermi level within 0.5 eV of the gap.", "Doping only moves the Fermi level in the static crystal's bands, which is crude at 10²¹ per cm³. Phonon drag and polarons are left out, and whether the crystal can be so doped or so heated isn't calculated.", "The remaining notes are on the crystal's structure and ground state.", "The gap in r²SCAN is typically 20 to 30% too narrow, by our tests."], "caution": "Some of these results are doubtful; see the notes after them.", "structure": {"cell": {"a": 7.809, "c": 17.018}, "sites": [["Rb", "18e", 0.4283, 0, 0.25], ["C", "6a", 0, 0, 0.25], ["O", "18e", 0.8339, 0, 0.25], ["F", "6b", 0, 0, 0]], "relaxed_in": "r²SCAN", "starting_structure": "a measured one from the Crystallography Open Database"}, "values": {"net_doping_per_cm3": [1e+18, 1e+19, 1e+20, 1e+21], "seebeck_coefficient_microvolt_per_K": {"300 K": [715, 517, 319, 127], "600 K": [769, 571, 372, 170], "900 K": [787, 589, 390, 186]}, "seebeck_coefficient_with_scattering_by_density_of_states_microvolt_per_K": {"300 K": [658, 460, 263, 74], "600 K": [735, 537, 338, 137], "900 K": [764, 566, 367, 164]}, "seebeck_coefficient_by_axis_microvolt_per_K": {"a": {"300 K": [716, 517, 320, 128], "600 K": [770, 571, 372, 170], "900 K": [787, 589, 390, 186]}, "c": {"300 K": [710, 511, 314, 122], "600 K": [768, 570, 371, 170], "900 K": [787, 589, 390, 187]}}, "conductivity_over_relaxation_time_1e18_per_ohm_m_s": {"300 K": [0.0025, 0.025, 0.24, 1.8], "600 K": [0.00098, 0.0098, 0.097, 0.82], "900 K": [0.00058, 0.0058, 0.057, 0.5]}, "conductivity_over_relaxation_time_by_axis_1e18_per_ohm_m_s": {"a": {"300 K": [0.0032, 0.032, 0.31, 2.4], "600 K": [0.0013, 0.013, 0.13, 1.1], "900 K": [0.00075, 0.0075, 0.074, 0.65]}, "c": {"300 K": [0.001, 0.01, 0.097, 0.73], "600 K": [0.00039, 0.0039, 0.039, 0.33], "900 K": [0.00023, 0.0023, 0.023, 0.2]}}, "fermi_level_below_the_valence_band_top_eV": {"300 K": [-0.16, -0.1, -0.04, 0.02], "600 K": [-0.4, -0.28, -0.16, -0.03], "900 K": [-0.64, -0.46, -0.28, -0.1]}, "conductivity_mass_in_electron_masses": {"300 K": [11, 11, 12, 15], "600 K": [29, 29, 29, 34], "900 K": [49, 49, 50, 56]}, "seebeck_mass_in_electron_masses": {"300 K": [5.6, 5.6, 5.5, 4.9], "600 K": [4.2, 4.2, 4.2, 3.7], "900 K": [3.2, 3.2, 3.2, 2.8]}, "highest_power_factor_over_relaxation_time_1e10_W_per_m_K2_s": {"300 K": 3.6, "600 K": 2.5, "900 K": 1.8}, "doping_at_that_power_factor_per_cm3": {"300 K": 5e+20, "600 K": 7e+20, "900 K": 8e+20}, "seebeck_coefficient_at_that_power_factor_microvolt_per_K": {"300 K": 190, "600 K": 205, "900 K": 204}, "gap_of_these_bands_eV": 4.25}, "ground_state": {"method": "r²SCAN", "program": "dft", "energy_above_hull_meV_per_atom": 6, "magnetic_order": "none"}, "notes_on_the_results": {"notes": ["The holes are so heavy that they may hop rather than move in bands, which the calculation assumes.", "The bands have a gap of 4.25 eV, against a gap of 4.24 eV without spin–orbit coupling.", "Within 0.3 eV of their top, the valence bands have maxima at Γ (one valley) and at the zone-boundary point k = (0, 0, 1.5) (one valley, 0.08 eV lower). Here k is in the reciprocal axes of the conventional cell. Valleys with a barrier of under 15 meV between them count as one."]}, "run_times": {"this_property": ["r²SCAN+SOC single point with band energies, 3 runs (16 atoms, 50 k-points): from 11 s (bands at 19 k-points) to 22 s (bands at 46 k-points) on 16 vCPUs (AMD EPYC), summing to 47 s.", "BoltzTraP2, band interpolation and Boltzmann transport (16 atoms, 3 bands, 63 irreducible k-points): 3 s on 4 vCPUs (AMD EPYC).", "BoltzTraP2, band interpolation and search for valleys (16 atoms, 3 bands, 63 irreducible k-points): 2 s on 4 vCPUs (AMD EPYC).", "Together these used 13 vCPU-minutes."]}}